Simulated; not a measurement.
{"formula": "Ca2ZnF8", "space_group": "P-1", "property": "band gap and magnetic moments under pressure", "method": {"name": "r²SCAN, from cells of slightly less and more volume with the shape and atoms relaxed, at 0 K", "program": "dft", "known_error": "In our tests of r²SCAN on nine mostly stiff crystals without moments, the gap's dE/d ln V was on average 1.0 eV from the measured one and its dE/dP 7 meV per GPa, though a soft crystal's error per GPa can be many times that, and those tests say nothing of a magnet's slopes."}, "notes": ["The remaining notes are on the crystal's structure and ground state.", "Where the moments lie on non-metals, the gap in r²SCAN can be far narrower than a hybrid functional's.", "r²SCAN can choose the wrong magnetic order, or give one to a crystal that really has none."], "caution": "Some of these results are doubtful; see the notes after them.", "values": {"gap_slope_with_pressure_meV_per_GPa": null, "gap_slope_with_log_volume_eV": null, "log_moment_slope_with_log_volume": 0.07, "hydrostatic_bulk_modulus_GPa": 66.1}, "structure": {"cell": {"a": 4.312, "b": 6.002, "c": 6.296, "alpha": 72.64, "beta": 71.34, "gamma": 78.36}, "sites": [["Ca", "2i", 0.3684, 0.3268, 0.3572], ["Zn", "1a", 0, 0, 0], ["F", "2i", 0.1832, 0.5745, 0.5992], ["F", "2i", 0.2539, 0.0246, 0.6847], ["F", "2i", 0.2646, 0.1919, 0.0689], ["F", "2i", 0.2992, 0.6859, 0.0716]], "relaxed_in": "r²SCAN", "starting_structure": "a calculated one from the Alexandria database"}, "ground_state": {"method": "r²SCAN", "program": "dft", "energy_above_hull_meV_per_atom": 91, "band_gap_eV": 0.57, "magnetic_order": "antiferromagnetic", "kind_of_order_is_decided_in_this_method": false}, "notes_on_the_results": {"notes": ["With 2% less and more volume (steps of 0.02 in ln V), and the shape and atoms relaxed, in the same magnetic order, the pressure changes by +1.36 and −1.28 GPa, which is a bulk modulus of 66.1 GPa. Each 1% of volume changes a by 0.26%, b by 0.28% and c by 0.54%, and the angles too.", "The r²SCAN gap changes by −54 meV when squeezed and by +62 meV when stretched. Those make no single slope. The squeezed side alone gives a dE/d ln V of 2.69 eV and the stretched side 3.10, and neither counts as a result.", "The least direct gap changes by −55 meV when squeezed and by +60 meV when stretched, so its dE/d ln V is 2.88 eV and its dE/dP is −43.5 meV per GPa.", "The integral of the spin density's size, which is 0.20 μB per atom, changes by −0.15% when squeezed and by +0.15% when stretched, so d ln m/d ln V is 0.07.", "The remaining notes are on the crystal's structure and ground state.", "The crystal's relaxation began in space group C2/m with 11 atoms in the primitive cell, and didn't keep that symmetry.", "Against the structure on which the magnetic orders were first compared, the lowest one's relaxation strains the crystal by up to 5.9% and shifts atoms by up to 0.45 Å.", "Relaxed from the crystal's structure, a start with parallel spins ends as low or lower, so the magnetic order is in doubt."]}, "run_times": {"this_property": ["r²SCAN relaxation in a fixed cell, 11 runs (22 atoms, 144 k-points, spin-polarised): from 19 s (2 steps) to 97 s (6 steps) on 16 vCPUs, summing to 8.4 min.", "r²SCAN single point with band energies, 3 runs (22 atoms, 144 k-points, bands at 55 k-points, spin-polarised): 21 to 54 s each on 16 vCPUs, summing to 1.7 min.", "Together these used 2.7 vCPU-hours."]}}